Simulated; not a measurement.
{"formula": "Mg3ZrZn4", "space_group": "P4/mmm", "property": "relaxed structure and formation energy", "method": {"name": "r²SCAN", "program": "dft", "known_error": "On alloys and other crystals with few anions or none in our tests, it missed measured formation enthalpies by 0.05 eV per atom and volumes by 1.5% on average. Its competing phases and elements may have used any of our builds. Put on one zero, their energies agreed within 0.13 meV per atom in nine of ten, but about one magnetic run in fifty ended in another state."}, "notes": ["A learned potential took the relaxation's first steps, and DFT finished it. No distortion of lower symmetry was looked for, except any that an order of spins or orbitals brings, so the crystal may be unstable against one.", "The hull is built from a list of measured and predicted phases of these elements, in the same method. Most of those were relaxed by a learned potential and then loosely by DFT, which in a few left the potential's cell as it was.", "In our tests the cohesive energies of 22 transition metals missed by 0.4 eV per atom on average, and a compound carries its elements' errors in proportion.", "The states at the Fermi level are averaged over about 0.1 eV.", "A label such as Mg1 counts that element's sites, in the structure's order.", "The formation energy is relative to hcp Mg, ω-Zr (lower in r²SCAN than its usual form) and hcp Zn.", "Our list of phases has no other structure of this formula, so none was compared."], "structure": {"cell": {"a": 4.488, "c": 6.898}, "sites": [["Mg", "1a", 0, 0, 0], ["Mg", "1b", 0, 0, 0.5], ["Mg", "1c", 0.5, 0.5, 0], ["Zr", "1d", 0.5, 0.5, 0.5], ["Zn", "4i", 0, 0.5, 0.2458]], "relaxed_in": "r²SCAN", "before_relaxation": {"source": "a calculated one from the Alexandria database", "space_group": "P4/mmm", "cell": {"a": 4.546, "c": 6.912}, "sites": [["Mg", "1a", 0, 0, 0], ["Mg", "1b", 0, 0, 0.5], ["Mg", "1c", 0.5, 0.5, 0], ["Zr", "1d", 0.5, 0.5, 0.5], ["Zn", "4i", 0, 0.5, 0.246]]}}, "values": {"formation_energy_eV_per_atom": -0.174, "energy_above_hull_meV_per_atom": 46, "cohesive_energy_eV_per_atom": 2.26, "band_gap_eV": 0.0, "states_at_fermi_level_per_eV_per_atom": 0.31, "unenhanced_sommerfeld_coefficient_mJ_per_K2_per_mol_of_atoms": 0.74, "density_g_per_cm3": 5.09, "volume_Å3_per_atom": 17.37, "magnetic_order": "none", "dimensions_of_bonding": 3, "is_polar": false, "nearest_neighbours_Å": {"Mg–Zn": 2.81, "Zr–Zn": 2.85}, "neighbours": {"Mg1": "8 Zn at 2.81 Å and 4 Mg at 3.17 Å", "Mg2": "8 Zn at 2.85 Å and 4 Zr at 3.17 Å", "Mg3": "8 Zn at 2.81 Å and 4 Mg at 3.17 Å", "Zr": "8 Zn at 2.85 Å and 4 Mg at 3.17 Å", "Zn": "6 Mg (4 at 2.81 and 2 at 2.85 Å), 2 Zr at 2.85 Å and 4 Zn at 3.17 Å"}, "lowest_mixture_of_other_formulas": [{"formula": "MgZrZn4", "space_group": "P6/mmm", "share_of_atoms": 0.75, "formation_energy_eV_per_atom": -0.294, "structure_is_by_analogy": true}, {"formula": "Mg", "share_of_atoms": 0.25}], "energy_above_that_mixture_meV_per_atom": 46}, "notes_on_the_results": {"notes": ["The relaxed crystal is itself among the listed phases, one from Alexandria.", "No lower state came from starting with parallel or opposed spins."]}, "run_times": {"relaxation_and_ground_state": ["The learned potential PET-MAD, first guess at the structure, which DFT may not use (8 atoms): 11 s on 4 vCPUs (AMD EPYC).", "r²SCAN single point, 9 runs: from 7 s (8 atoms, 256 k-points, light settings) to 17 s (16 atoms, 128 k-points, spin-polarised, light settings) on 4 vCPUs (AMD EPYC), summing to 1.8 min.", "r²SCAN single point (16 atoms, 128 k-points, spin-polarised, light settings): 9 s on 16 vCPUs (AMD EPYC).", "r²SCAN relaxation (8 atoms, 256 k-points, 6 steps): 16 s on 4 vCPUs (AMD EPYC).", "r²SCAN relaxation (8 atoms, 640 k-points, 4 steps): 8 s on 16 vCPUs (AMD EPYC).", "r²SCAN single point with band energies (8 atoms, 288 k-points, bands at 165 k-points): 11 s on 4 vCPUs (AMD EPYC).", "Together these used 14 vCPU-minutes."]}}